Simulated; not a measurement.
{"formula": "CaY2O4", "space_group": "Cmcm", "property": "point defect", "of": {"defect": "Pm on Ca's site"}, "method": {"name": "r²SCAN supercell at one k-point, searched from several starting structures in PBEsol, corrected for its size, and set against HSE06's band edges, with the 4f electrons of Pm held in the core, as many as Pm³⁺ has", "program": "VASP 6.6.1, with our DFT code for the band edges and the permittivity, and pydefect 0.10.1 for the correction", "known_error": "This sort of defect wasn't checked systematically, but donors' levels deeper than 0.1 eV were 0.4 eV from measured ones on average, and anion vacancies' 0.6 eV; any level at which the 4f shell of Pm gains or loses an electron is missing, and so is any charge that needs one; formation energies were 0.5 eV off for Schottky and Frenkel pairs, nearly all in halides, and a like calculation of neutral oxygen vacancies was 0.8 eV off."}, "notes": ["Charges from +1 to −1 were calculated, in a supercell of 70 atoms whose images lie 9.9 Å apart. There, at one mean-value k-point, away from Γ, VASP relaxed ten defect structures with PBEsol, and then, with r²SCAN, the best at each charge that the defect held. A relaxation stops, often at its first step in the second functional, once it is predicted to gain under 4 meV more in the first or 8 meV in the second, and that gain is counted. One that runs out of steps may have up to 50 meV left. The size correction (after Kumagai and Oba) uses a static permittivity of 17 to 45 by axis.", "The remaining notes are on the crystal's structure and ground state.", "The gap in r²SCAN is typically 20 to 30% too narrow, by our tests."], "caution": "Some of these results are doubtful; see the notes after them.", "structure": {"cell": {"a": 3.299, "b": 10.991, "c": 10.884}, "sites": [["Ca", "4c", 0, 0.1122, 0.25], ["Y", "8f", 0, 0.3677, 0.0745], ["O", "4a", 0, 0, 0], ["O", "4c", 0, 0.4673, 0.25], ["O", "8f", 0, 0.2673, 0.6133]], "relaxed_in": "r²SCAN", "starting_structure": "a calculated one from the Materials Project"}, "values": {"host_band_gap_eV": 4.72, "stable_charges": [1, 0], "further_charges_may_be_stable": true, "transition_levels": [{"charges": "+1/0", "above_valence_band_eV": null, "below_conduction_band_eV": null}], "formation_energy_with_fermi_level_at_valence_band_top_eV": {"+1": -4.73, "0": null}, "formation_energy_with_fermi_level_in_mid_gap_eV": -2.37, "growth_for_these_energies": {"favours_the_defect": "most", "chemical_potentials_from_elements_at_0_K_eV": {"Pm": 0.0, "Ca": -0.31}, "in_equilibrium_with": ["the phases into which the crystal would decompose, in its place", "elemental Pm", "solid CaO from the Materials Project", "solid Pm₂O₃ from the Materials Project"]}}, "ground_state": {"method": "r²SCAN", "program": "our DFT code", "energy_above_hull_meV_per_atom": 74, "magnetic_order": "none"}, "notes_on_the_results": {"notes": ["Aligned by the mean electrostatic potential, HSE06's valence-band top lies 0.74 eV below r²SCAN's, and its conduction-band bottom 0.28 eV above r²SCAN's, whose gap is 3.70 eV with the supercell's settings. Unless it is said below, a deep level stays put while those edges move, so its depth changes by that edge's shift.", "The level (+1/0) isn't settled: at a charge of 0, the search for a trapped electron found only one that has at most a quarter of its orbital on any one atom, and whose depth this method can't give. It isn't known whether the defect can turn negative.", "At a charge of +1, it has 6 O at 2.31 to 2.51 Å, where Ca had 6 O at 2.29 to 2.59 Å.", "These energies put the crystal 74 meV per atom above its competing phases of other formulas, so it is taken as level with them, which narrows the chemical potentials' range or fixes them.", "The 4f electrons of Pm are held in the core, so any band edge, level or trapping that they would bring is left out. At a charge of −1 the extra electrons spread widely from each of the search's usual starting structures that settled in PBEsol, whose conduction band lies too low. So four distorted starting structures were relaxed again at a k-point where that band lies 0.67 eV higher. None gave a settled structure with those electrons localised in the gap. A DX centre isn't ruled out.", "These further numbers aren't settled. At a charge of 0 the search for a trapped electron found one that is bound by 0.26 eV, but only 19% of it lies on its leading atom. The distortion that traps the electron costs 0.68 eV, so that its light would peak at 3.77 eV.", "These numbers aren't settled, and are only for information. With the Fermi level at the valence-band top, the formation energy came out at −0.03 eV or less at a charge of 0. A bound isn't a run's energy, but that of the next charge with a weakly bound carrier added.", "O₂ is taken as no richer than at 1000 K and 1 bar, and all else is at 0 K. No growth is in equilibrium with so unstable a crystal. Its own atoms' chemical potentials are on average 0.07 eV higher than those that are used, and one element's may be many times that, which would shift the formation energies, but not the levels. When neutral it costs about nothing, so it mixes freely with the host.", "Only the nearest neighbours are listed, so longer bonds may be left out. HSE06 often makes so wide a gap too narrow, by a few tenths of an eV or, in the widest, by over 2 eV, so levels may lie further from one edge or both than is given, and one just inside the true gap may be missed. The edges' error also passes into the formation energies of charged states, and of those with a shallow or localised carrier.", "The remaining notes are on the crystal's structure and ground state.", "Another structure of this formula, one from the Materials Project in space group Fd-3m, lies 17 meV per atom below the crystal."]}, "run_times": {"this_property": ["Our DFT code, r²SCAN single point (14 atoms, 81 k-points): 7 s on 4 vCPUs (AMD EPYC).", "Our DFT code, HSE06 single point (14 atoms, 24 k-points): 10 s on 16 vCPUs (AMD EPYC).", "Our DFT code, r²SCAN single point with band energies (14 atoms, 96 k-points, bands at 4 k-points): 7 s on 4 vCPUs (AMD EPYC).", "Our DFT code, r²SCAN DFPT Γ-point phonons, permittivity and Born charges with their ground state (14 atoms, 81 k-points, further k-points of its own for the field's response): 35 s on 16 vCPUs (AMD EPYC).", "pydefect, finite-size charge corrections, 15 runs: 2 to 3 s each on 4 vCPUs (AMD EPYC), summing to 32 s.", "Its runs, timed or not, include those on the perfect crystal, and any on an element, but not those behind its hull of competing phases."]}}